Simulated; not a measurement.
{"formula": "Th4GeSe2S", "space_group": "P2/m", "property": "band gap", "method": {"name": "HSE06, without phonons or spin–orbit coupling", "program": "dft", "known_error": "In our tests HSE06 closed several narrow gaps, of up to 0.3 eV, and an optical one of 0.75 eV. A zero can also be false where the real crystal has a lower symmetry."}, "notes": ["The calculation keeps the crystal's symmetry, so it could miss a gap that needs orbitals or charges to order, or atoms to pair."], "values": {"band_gap_eV": 0.0, "band_gap_with_spin_orbit_eV": null}, "structure": {"cell": {"a": 7.153, "b": 4.211, "c": 7.311, "beta": 109.8}, "sites": [["Th", "2m", 0.2616, 0, 0.7665], ["Th", "2n", 0.2527, 0.5, 0.2379], ["Ge", "1a", 0, 0, 0], ["Se", "1f", 0, 0.5, 0.5], ["Se", "1g", 0.5, 0, 0.5], ["S", "1e", 0.5, 0.5, 0]], "relaxed_in": "r²SCAN+rVV10", "starting_structure": "a calculated one from the Alexandria database"}, "ground_state": {"method": "r²SCAN+rVV10", "program": "dft", "energy_above_hull_meV_per_atom": 8, "band_gap_eV": 0.0, "band_gap_with_spin_orbit_eV": 0.0, "magnetic_order": "none"}, "notes_on_the_results": {"notes": ["HSE06 with spin–orbit coupling wasn't run, since so plain a metal would have no gap with it either."]}, "run_times": {"this_property": ["HSE06 single point with band energies (8 atoms, 80 k-points, bands at 13 k-points): 66 s on 16 vCPUs (Intel Xeon)."]}}